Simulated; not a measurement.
{"formula": "Sc2MgCo5B2", "space_group": "P4/mbm", "property": "plasma frequency and Fermi velocity", "method": {"name": "r²SCAN", "program": "The DFT code and BoltzTraP2 26.3.1", "known_error": "In our tests on 28 metals, its plasma frequencies missed the measured ones by 13% in the median and were mostly too high, most of all in the magnets Fe and FeSn, at 1.7 and 2.6 times the measured."}, "notes": ["BoltzTraP2 interpolated the bands from 410 irreducible k-points. The sums over the Fermi surface are at 300 K, without spin–orbit coupling. The plasma frequency is Drude's, unscreened. All electrons are taken to have one mean free path λ, which isn't calculated. Correlations that make electrons heavier are left out.", "These are the figures of the magnetic order that is given, and can change much with that order.", "The remaining notes are on the crystal's structure and ground state.", "r²SCAN puts the magnetic metals Cr, Fe and Co too low in energy beside many of their compounds, so one that has been made can seem unstable, most of all where that element is among its competing phases.", "r²SCAN can give a metal moments that are too large, or that the real one lacks, and can choose the wrong order."], "structure": {"cell": {"a": 8.867, "c": 2.939}, "sites": [["Sc", "4g", 0.1765, 0.6765, 0], ["Mg", "2a", 0, 0, 0], ["Co", "2c", 0, 0.5, 0.5], ["Co", "8j", 0.0698, 0.2296, 0.5], ["B", "4g", 0.3799, 0.8799, 0]], "relaxed_in": "r²SCAN", "starting_structure": "a calculated one from the Alexandria database"}, "values": {"plasma_frequency_eV": 2.2, "rms_fermi_velocity_1e5_m_per_s": 2.32, "resistivity_times_mean_free_path_1e-16_ohm_m2": 25.1, "lowest_plasma_frequency_eV": 1.73, "highest_plasma_frequency_eV": 2.92, "resistivity_times_mean_free_path_along_best_axis_1e-16_ohm_m2": 14.1, "resistivity_times_mean_free_path_along_worst_axis_1e-16_ohm_m2": 40.9, "spin_polarisation_of_current_percent": 5}, "ground_state": {"method": "r²SCAN", "program": "dft", "energy_above_hull_meV_per_atom": 56, "magnetic_order": "ferrimagnetic", "kind_of_order_is_decided_in_this_method": false}, "notes_on_the_results": {"notes": ["The plasma frequency is 1.73 eV in the ab plane and 2.92 along c, with a root mean square of 2.20.", "The resistivity times λ is 40.9 × 10⁻¹⁶ Ω m² in the ab plane and 14.1 along c, with a harmonic mean of 25.1.", "The mean plasma frequency is 1.59 eV for the majority spin and 1.52 eV for the minority spin, which add in squares. In these sums the two spins have 0.17 and 0.23 states per eV and atom, with root-mean-square velocities of 2.54 and 2.13 × 10⁵ m/s. With one relaxation time, the current's spin polarisation is 5%, in favour of the majority spin."]}, "run_times": {"this_property": ["r²SCAN single point with band energies, 6 runs (20 atoms, 384 k-points, spin-polarised): from 52 s (bands at 205 k-points) to 1.8 min (bands at 320 k-points) on 16 vCPUs (AMD EPYC), summing to 7.4 min.", "BoltzTraP2, band interpolation and Boltzmann transport, 3 runs (20 atoms): from 5 s (26 bands, 74 irreducible k-points) to 9 s (25 bands, 410 irreducible k-points) on 4 vCPUs (Intel Xeon), summing to 19 s.", "Together these used 2.0 vCPU-hours."]}}